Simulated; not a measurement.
{"formula": "Fe2Co3Ge", "space_group": "P-3m1", "property": "electric field gradients and quadrupole couplings", "method": {"name": "r²SCAN", "program": "dft", "known_error": "In our tests on 74 crystals, none a known magnet or with a U, 83 quadrupole couplings lay typically 10% from the measured ones, but small ones can be far off, and in four salts with nearly degenerate d orbitals Fe's Mössbauer splittings were mostly 1.6 to 3 times too large."}, "notes": ["The gradients are for atoms at rest. Vzz is the tensor's principal value of largest size. A coupling is the size of eQVzz/h, for the isotope's tabulated quadrupole moment Q (Stone, IAEA, INDC(NDS)-0833, 2021). A site's number counts its element's sites in the structure's order.", "The gradients are those of the magnetic state, whose order, uneven filling of the orbitals or slight distortion can give a site a gradient or an asymmetry that the structure's symmetry forbids. Where it makes a site's atoms differ, the largest is given. An NQR line leaves out the hyperfine field of that order, which would split it.", "The remaining notes are on the crystal's structure and ground state.", "r²SCAN puts the magnetic metals Cr, Fe and Co too low in energy beside many of their compounds, so one that has been made can seem unstable, most of all where that element is among its competing phases.", "r²SCAN can give a metal moments that are too large, or that the real one lacks, and can choose the wrong order."], "caution": "Some of these results are doubtful; see the notes after them.", "values": {"sites": {"Fe": {"Vzz_1e21_V_per_m2": 0.27, "asymmetry": 0.0}, "Co1": {"Vzz_1e21_V_per_m2": 1.35, "asymmetry": 0.0, "Vzz_axis": "along c (towards a neighbouring Ge)", "isotope": "59Co", "quadrupole_coupling_size_MHz": 13.7, "highest_NQR_line_MHz": 2.94}, "Co2": {"Vzz_1e21_V_per_m2": -0.63, "asymmetry": 0.0, "Vzz_axis": "along c (towards a neighbouring Fe)", "isotope": "59Co", "quadrupole_coupling_size_MHz": 6.36, "highest_NQR_line_MHz": 1.36}, "Ge": {"Vzz_1e21_V_per_m2": 0.51, "asymmetry": 0.0, "isotope": "73Ge", "quadrupole_coupling_size_MHz": 2.42, "highest_NQR_line_MHz": 0.404}}}, "structure": {"cell": {"a": 4.026, "c": 4.959}, "sites": [["Fe", "2d", "1/3", "2/3", 0.1686], ["Co", "1a", 0, 0, 0], ["Co", "2d", "1/3", "2/3", 0.673], ["Ge", "1b", 0, 0, 0.5]], "relaxed_in": "r²SCAN", "starting_structure": "a calculated one from the Alexandria database"}, "ground_state": {"method": "r²SCAN", "program": "dft", "energy_above_hull_meV_per_atom": 5, "magnetic_order": "ferromagnetic"}, "notes_on_the_results": {"notes": ["At Co2, a coarser mesh of k-points changes the gradient by 9%.", "By Löwdin's projections, Co1's d orbitals hold 7.83 electrons, and dxy + dx²−y² − (dxz + dyz)/2 − dz² is −0.02, with z along the axis of Vzz; Co2's d orbitals hold 7.87 electrons, and dxy + dx²−y² − (dxz + dyz)/2 − dz² is +0.01, with z along the axis of Vzz. These counts move charge from anions to cations, so they compare only between sites with like neighbours, and to about 0.03 electron. A positive imbalance makes Vzz more positive, but uneven p orbitals, which aren't counted, often outweigh it.", "At Fe and Ge, a coarser mesh of k-points may change the gradient by up to a quarter, or by 0.04 × 10²¹ V/m² where it is small."]}, "run_times": {"this_property": ["r²SCAN single point with electric field gradients, 2 runs (6 atoms, spin-polarised): 37 s (3,159 k-points) and 67 s (6,174 k-points) on 16 vCPUs (AMD EPYC).", "r²SCAN single point (6 atoms, 1,152 k-points, spin-polarised): 61 s on 4 vCPUs (AMD EPYC).", "Together these used 32 vCPU-minutes."]}}